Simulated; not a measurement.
{"formula": "HgCdSe2", "space_group": "Pmn2_1", "property": "electric field gradients and quadrupole couplings", "method": {"name": "r²SCAN+rVV10", "program": "dft", "known_error": "These runs use's own PAW data, which differ from the ground state's."}, "notes": ["The gradients are for atoms at rest. Vzz is the tensor's principal value of largest size. A coupling is the size of eQVzz/h, for the isotope's tabulated quadrupole moment Q (Stone, IAEA, INDC(NDS)-0833, 2021). A site's number counts its element's sites in the structure's order.", "Spin–orbit coupling is left out, which can move the gradients at and beside Hg. In our tests it moved some heavy elements' by next to nothing, and Bi's in Bi₂Se₃ by over half.", "We haven't compared a gradient at Hg with measurement, so the known error doesn't cover it.", "The remaining notes are on the crystal's structure and ground state.", "With spin–orbit coupling a gap in r²SCAN+rVV10 is usually too narrow, so it needn't be nearer the real one than the gap without."], "caution": "The crystal's structure or ground state is in some doubt; see the notes after the results.", "structure": {"cell": {"a": 4.333, "b": 8.648, "c": 6.125}, "sites": [["Hg", "2a", 0, 0.1281, 0], ["Cd", "2a", 0, 0.6259, -0.0004], ["Se", "2a", 0, 0.3781, 0.2531], ["Se", "2a", 0, 0.8751, 0.2482]], "relaxed_in": "r²SCAN+rVV10", "starting_structure": "a calculated one from the Alexandria database"}, "values": {"sites": {"Hg": {"Vzz_1e21_V_per_m2": -1.07, "asymmetry": 0.7, "Vzz_axis": "at 12° to its shortest bond (to Se)", "isotope": "201Hg", "quadrupole_coupling_size_MHz": 10.0, "highest_NQR_line_MHz": 5.4}, "Cd": {"Vzz_1e21_V_per_m2": 0.49, "asymmetry": 0.05}, "Se1": {"Vzz_1e21_V_per_m2": 5.47, "asymmetry": 0.04}, "Se2": {"Vzz_1e21_V_per_m2": -5.69, "asymmetry": 0.08}}}, "ground_state": {"method": "r²SCAN+rVV10", "program": "dft", "energy_above_hull_meV_per_atom": 16, "magnetic_order": "none"}, "notes_on_the_results": {"notes": ["The remaining notes are on the crystal's structure and ground state.", "In r²SCAN+rVV10, a gap as narrow as this crystal's is often half the real one, or less."]}, "run_times": {"this_property": ["r²SCAN+rVV10 single point with electric field gradients (8 atoms, 180 k-points): 46 s on 4 vCPUs (Intel Xeon)."]}}